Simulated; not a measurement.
{"formula": "Sc8RuSn2", "space_group": "Immm", "property": "Bader charges", "method": {"name": "r²SCAN, with Bader's analysis of the density", "program": "our DFT code", "known_error": "In our tests on over 100 crystals, our DFT code's and VASP's mean charges of an element differed by 0.01 e in the median, and by about 0.3 e at most, in perchlorates, where our DFT code's match a calculation with all the electrons."}, "notes": ["Sites are numbered by element in the order of the structure's list, and are given only where an element's atoms differ by 0.05 e or more.", "A Bader charge is not an oxidation state: in a salt it's usually smaller, and in an alloy it also counts how the atoms share the space.", "Our own script averages the atoms' charges, and gives any maximum of the density on a bond between two like atoms of a non-metal or metalloid to those atoms.", "Electrons between the atoms, as in an electride, count as an atom's unless the density has a maximum there.", "The values leave out spin–orbit coupling.", "The remaining notes are on the crystal's structure and ground state.", "r²SCAN can give a metal moments that are too large, or that the real one lacks, and can choose the wrong order."], "structure": {"cell": {"a": 5.081, "b": 6.543, "c": 14.74}, "sites": [["Sc", "4g", 0, 0.2468, 0], ["Sc", "4i", 0, 0, 0.1858], ["Sc", "8l", 0, 0.2416, 0.3714], ["Ru", "2b", 0, 0.5, 0.5], ["Sn", "4j", 0.5, 0, 0.3143]], "relaxed_in": "r²SCAN", "starting_structure": "a calculated one from the Alexandria database"}, "values": {"mean_charges_e": {"Sc": 1.14, "Ru": -3.83, "Sn": -2.63}, "charges_of_unlike_sites_e": {"Sc1": 1.18, "Sc2": 1.06, "Sc3": 1.15}, "mean_basin_volumes_Å3": {"Sc": 14.8, "Ru": 41.3, "Sn": 42.5}}, "ground_state": {"method": "r²SCAN", "program": "our DFT code", "energy_above_hull_meV_per_atom": 41, "magnetic_order": "ferromagnetic"}, "run_times": {"this_property": ["Our DFT code, r²SCAN single point with Bader charges (11 atoms, 480 k-points, spin-polarised): 88 s on 16 vCPUs (Intel Xeon)."]}}